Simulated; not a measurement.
{"formula": "TlC3H2S", "space_group": "P-1", "property": "Seebeck coefficient against doping and temperature", "of": {"carriers": "electrons"}, "method": {"name": "Boltzmann equation at a constant relaxation time, on r²SCAN's bands with spin–orbit coupling", "program": "The DFT code and BoltzTraP2 26.3.1", "known_error": "In our only tests with gaps over 1 eV in r²SCAN, on three oxides and TiCoSb, whose gaps reach 2.2 eV, it fell short of all 14 measured coefficients, typically by a third. Our checks add no k-points between the lines that a note describes, so a value can occasionally be off by several times what they show, above all where many bands cross near an edge, as in a supercell."}, "notes": ["Each mass is that of one parabolic band with as many electrons and the same conductivity or Seebeck coefficient.", "The values without an axis are for grains of all orientations side by side. In so low a symmetry the axes are the conductivity's principal ones, which are found anew at each doping and temperature.", "While one sign of carrier conducts, the coefficient depends on how the relaxation time changes with energy, and not on its length. The second set of values has scattering in proportion to the density of states, which in doped crystals missed measurements by more, nearly always falling short, and sometimes had the wrong sign.", "Doping only moves the Fermi level in the static crystal's bands, which is crude at 10²¹ per cm³. Phonon drag and polarons are left out, and whether the crystal can be so doped or so heated isn't calculated.", "The remaining notes are on the crystal's structure and ground state.", "The gap in r²SCAN is typically 20 to 30% too narrow, by our tests.", "With spin–orbit coupling a gap in r²SCAN is usually too narrow, so it needn't be nearer the real one than the gap without."], "values": {"net_doping_per_cm3": [1e+18, 1e+19, 1e+20, 1e+21], "seebeck_coefficient_microvolt_per_K": {"300 K": [-466, -276, -139, -56], "600 K": [-616, -421, -242, -98], "900 K": [-689, -491, -299, -126]}, "seebeck_coefficient_with_scattering_by_density_of_states_microvolt_per_K": {"300 K": [-389, -197, -40, -34], "600 K": [-500, -303, -125, -46], "900 K": [-578, -380, -193, -66]}, "seebeck_coefficient_by_axis_microvolt_per_K": {"best conducting": {"300 K": [-476, -286, -151, -62], "600 K": [-633, -437, -256, -102], "900 K": [-699, -501, -308, -126]}, "second": {"300 K": [-456, -264, -118, -31], "600 K": [-579, -383, -201, -76], "900 K": [-650, -452, -262, -114]}, "third": {"300 K": [-441, -249, -103, -39], "600 K": [-578, -382, -207, -91], "900 K": [-673, -476, -288, -146]}}, "conductivity_over_relaxation_time_1e18_per_ohm_m_s": {"300 K": [0.042, 0.41, 3.6, 25], "600 K": [0.033, 0.32, 3.0, 23], "900 K": [0.027, 0.27, 2.6, 21]}, "conductivity_over_relaxation_time_by_axis_1e18_per_ohm_m_s": {"best conducting": {"300 K": [0.078, 0.77, 7.3, 61], "600 K": [0.068, 0.68, 6.6, 57], "900 K": [0.059, 0.59, 5.8, 50]}, "second": {"300 K": [0.029, 0.29, 2.3, 9.1], "600 K": [0.019, 0.19, 1.6, 8.5], "900 K": [0.013, 0.13, 1.2, 7.7]}, "third": {"300 K": [0.018, 0.18, 1.2, 4.7], "600 K": [0.011, 0.11, 0.89, 4.8], "900 K": [0.0077, 0.076, 0.71, 4.9]}}, "undoped_seebeck_coefficient_microvolt_per_K": {"900 K": -373}, "undoped_seebeck_coefficient_with_scattering_by_density_of_states_microvolt_per_K": {"900 K": -770}, "undoped_seebeck_coefficient_by_axis_microvolt_per_K": {"best conducting": {"900 K": -1009}, "second": {"900 K": 610}, "third": {"900 K": -315}}, "undoped_conductivity_over_relaxation_time_1e18_per_ohm_m_s": {"900 K": 0.00029}, "undoped_conductivity_over_relaxation_time_by_axis_1e18_per_ohm_m_s": {"best conducting": {"900 K": 0.00046}, "second": {"900 K": 0.00029}, "third": {"900 K": 0.00013}}, "undoped_carriers_of_each_sign_per_cm3": {"900 K": 7400000000000000.0}, "fermi_level_above_the_conduction_band_bottom_eV": {"300 K": [-0.07, -0.01, 0.08, 0.23], "600 K": [-0.22, -0.1, 0.03, 0.22], "900 K": [-0.4, -0.22, -0.04, 0.19]}, "conductivity_mass_in_electron_masses": {"300 K": [0.67, 0.69, 0.78, 1.1], "600 K": [0.86, 0.87, 0.93, 1.2], "900 K": [1.1, 1.1, 1.1, 1.3]}, "seebeck_mass_in_electron_masses": {"300 K": [0.81, 0.84, 1.2, 1.9], "600 K": [1.3, 1.3, 1.5, 1.8], "900 K": [1.5, 1.5, 1.6, 1.6]}, "highest_power_factor_over_relaxation_time_1e10_W_per_m_K2_s": {"300 K": 10, "600 K": 25, "900 K": 36}, "doping_at_that_power_factor_per_cm3": {"300 K": 4e+20, "600 K": 5e+20, "900 K": 6e+20}, "seebeck_coefficient_at_that_power_factor_microvolt_per_K": {"300 K": -93, "600 K": -140, "900 K": -165}, "with_a_coefficient_of_at_least_100_microvolt_per_K": {"highest_power_factor_over_relaxation_time_1e10_W_per_m_K2_s": {"300 K": 10}, "doping_at_that_power_factor_per_cm3": {"300 K": 3e+20}, "seebeck_coefficient_at_that_power_factor_microvolt_per_K": {"300 K": -101}}, "gap_of_these_bands_eV": 1.69}, "structure": {"cell": {"a": 6.598, "b": 6.981, "c": 9.55, "alpha": 71.03, "beta": 86.77, "gamma": 89.52}, "sites": [["Tl", "2i", 0.0426, 0.1181, 0.1377], ["Tl", "2i", 0.4995, 0.384, 0.8578], ["C", "2i", 0.0182, 0.5187, 0.3473], ["C", "2i", 0.1168, 0.3611, 0.6], ["C", "2i", 0.1346, 0.3789, 0.4507], ["C", "2i", 0.3637, 0.8625, 0.5953], ["C", "2i", 0.3782, 0.8824, 0.4457], ["C", "2i", 0.4849, 0.9793, 0.6534], ["H", "2i", 0.2092, 0.2514, 0.6768], ["H", "2i", 0.2567, 0.7531, 0.6684], ["H", "2i", 0.2825, 0.7879, 0.4059], ["H", "2i", 0.2396, 0.2819, 0.4147], ["S", "2i", 0.0407, 0.5401, 0.1577], ["S", "2i", 0.4614, 0.9589, 0.8425]], "relaxed_in": "r²SCAN", "starting_structure": "a measured one from the Crystallography Open Database"}, "ground_state": {"method": "r²SCAN", "program": "dft", "energy_above_hull_meV_per_atom": 143, "magnetic_order": "none"}, "notes_on_the_results": {"notes": ["The bands have a gap of 1.69 eV, against a gap of 1.94 eV without spin–orbit coupling.", "Within 0.3 eV of their bottom, the conduction bands have minima at the zone-boundary point k = (0.5, −0.5, 0) (one valley), at a point near k = (0.02, 0.47, 0.31) (2 valleys, 0.12 eV higher) and at the zone-boundary point k = (0.5, −0.5, 0) (one valley, 0.20 eV higher). Here k is in the reciprocal axes of the conventional cell. Valleys with a barrier of under 15 meV between them count as one. Where two bands cross, the interpolation can make the crossing look like a valley.", "The sums count the calculated bands' states within 1.2 eV of the band edges, with BoltzTraP2's limit on the Fermi function's argument (fd._FD_XMAX) set to 60. For the second set, our script finds the mean squared velocity at each energy in bins of 0.005 meV, on up to eight randomly shifted k-meshes.", "BoltzTraP2 interpolated the bands from 1,124 k-points that symmetry leaves distinct, and misses further points near the edges by about 1 meV. The crystal's lattice planes lie up to 9.0 Å apart, so each k-point near a band edge was put on a line of 16 across the zone, at right angles to those planes. As a check, the sums were repeated with lines of half as many, and with a Fourier series that is smoother from one line to the next, each time with other random shifts. That changes the given tables of Seebeck coefficients and conductivities by 3% or less, with a coefficient's size taken as at least 86 μV/K and at most 500.", "The undoped values hang on the gap, and the coefficient above all on the assumption that electrons and holes have the same relaxation time. At 900 K they hold only for a perfect crystal, since a real one's defects can outnumber so few carriers. At 300 and 600 K so few carriers cross the gap that they aren't given.", "The highest power factor is sought among the dopings of 10¹⁷ to 10²¹ per cm³ that give the coefficient the carriers' own sign, and leave the Fermi level within 0.5 eV of the gap. At 300 K its coefficient is under 100 μV/K in size, so the carriers' own conduction of heat would leave a poor thermoelectric."]}, "run_times": {"this_property": ["r²SCAN+SOC single point with band energies, 4 runs (28 atoms, 24 k-points): from 40 s (bands at 61 k-points) to 88 s (bands at 148 k-points) on 16 vCPUs (AMD EPYC), summing to 4.3 min.", "r²SCAN+SOC single point with band energies, 3 runs (28 atoms, 24 k-points): from 4.0 min (bands at 245 k-points) to 6.2 min (bands at 244 k-points) on 16 vCPUs (Intel Xeon), summing to 15 min.", "BoltzTraP2, band interpolation and Boltzmann transport, 3 runs (28 atoms, 12 bands): from 13 s (720 irreducible k-points) to 17 s (1,124 irreducible k-points) on 4 vCPUs (AMD EPYC), summing to 46 s.", "BoltzTraP2, band interpolation and search for valleys (28 atoms, 12 bands, 397 irreducible k-points): 4 s on 4 vCPUs (Intel Xeon).", "Together these used 5.3 vCPU-hours."]}}